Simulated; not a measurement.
{"formula": "Ti5Ni2", "space_group": "C2/c", "property": "relaxed structure and formation energy", "method": {"name": "r²SCAN", "program": "dft", "known_error": "On alloys and other crystals with few anions or none in our tests, it missed measured formation enthalpies by 0.05 eV per atom and volumes by 1.5% on average. Its competing phases and elements may have used any of our builds. Put on one zero, their energies agreed within 0.13 meV per atom in nine of ten, but about one magnetic run in fifty ended in another state."}, "notes": ["A learned potential took the relaxation's first steps, and DFT finished it. No distortion of lower symmetry was looked for, except any that an order of spins or orbitals brings, so the crystal may be unstable against one.", "The hull is built from a list of measured and predicted phases of these elements, in the same method. Most of those were relaxed by a learned potential and then loosely by DFT, which in a few left the potential's cell as it was.", "In our tests the cohesive energies of 22 transition metals missed by 0.4 eV per atom on average, and a compound carries its elements' errors in proportion.", "The states at the Fermi level are averaged over about 0.1 eV.", "A label such as Ti1 counts that element's sites, in the structure's order.", "The formation energy is relative to ω-Ti (lower in r²SCAN than its usual form) and ferromagnetic fcc Ni.", "Our list of phases has no other structure of this formula, so none was compared."], "values": {"formation_energy_eV_per_atom": -0.181, "energy_above_hull_meV_per_atom": 59, "cohesive_energy_eV_per_atom": 4.86, "band_gap_eV": 0.0, "states_at_fermi_level_per_eV_per_atom": 0.78, "unenhanced_sommerfeld_coefficient_mJ_per_K2_per_mol_of_atoms": 1.83, "density_g_per_cm3": 5.54, "volume_Å3_per_atom": 15.28, "magnetic_order": "none", "dimensions_of_bonding": 3, "is_polar": false, "nearest_neighbours_Å": {"Ti–Ni": 2.28}, "neighbours": {"Ti1": "4 Ni (2 at 2.45 and 2 at 2.50 Å) and 8 Ti at 2.76 to 3.16 Å [distorted cuboctahedron]", "Ti2": "4 Ni (1 at 2.28 and 3 at 2.84 to 2.97 Å) and 8 Ti at 2.80 to 3.10 Å", "Ti3": "3 Ni (1 at 2.45, 1 at 2.54 and 1 at 2.76 Å) and 9 Ti at 2.83 to 3.36 Å [1 more Ni at 3.14 Å]", "Ni": "9 Ti at 2.28 to 2.97 Å"}, "shortest_distances_of_other_pairs_Å": {"Ni–Ni": 3.65}, "lowest_mixture_of_other_formulas": [{"formula": "Ti2Ni", "space_group": "Fd-3m", "share_of_atoms": 0.857, "formation_energy_eV_per_atom": -0.28, "structure_is_from": "the Materials Project"}, {"formula": "Ti", "share_of_atoms": 0.143}], "energy_above_that_mixture_meV_per_atom": 59}, "structure": {"cell": {"a": 13.58, "b": 5.716, "c": 5.518, "beta": 92.47}, "sites": [["Ti", "4e", 0, 0.0109, 0.25], ["Ti", "8f", 0.089, 0.3763, 0.5207], ["Ti", "8f", 0.2301, 0.0615, 0.726], ["Ni", "8f", 0.1162, 0.2305, 0.0107]], "relaxed_in": "r²SCAN", "before_relaxation": {"source": "a calculated one from the Alexandria database", "space_group": "C2/c", "cell": {"a": 13.579, "b": 5.814, "c": 5.5, "beta": 92.54}, "sites": [["Ti", "4e", 0, 0.0096, 0.25], ["Ti", "8f", 0.0883, 0.3727, 0.5204], ["Ti", "8f", 0.231, 0.0623, 0.7267], ["Ni", "8f", 0.1172, 0.2358, 0.0129]]}}, "notes_on_the_results": {"notes": ["No lower state came from starting with parallel or opposed spins."]}, "run_times": {"relaxation_and_ground_state": ["The learned potential PET-OMat, first guess at the structure, which DFT may not use (14 atoms): 9 s on 4 vCPUs (Intel Xeon).", "r²SCAN single point (14 atoms, 48 k-points, spin-polarised): 31 s on 4 vCPUs (Intel Xeon).", "r²SCAN single point, 11 runs: from 14 s (14 atoms, 216 k-points, light settings) to 98 s (28 atoms, 120 k-points, spin-polarised, light settings) on 16 vCPUs, summing to 6.5 min.", "r²SCAN relaxation (14 atoms, 192 k-points, 8 steps): 36 s on 16 vCPUs (Intel Xeon).", "r²SCAN single point with band energies (14 atoms, 216 k-points, bands at 268 k-points): 32 s on 16 vCPUs (Intel Xeon).", "Together these used 2.1 vCPU-hours."]}}